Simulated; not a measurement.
{"fragment": "H", "formula": "H", "face": "Ru(0001)", "about": "Part of a network of reactions for the thermal atomic layer deposition of Ru on itself. The slab was cut from the crystal at rev-vdW-DF2's lattice (a = 2.711, c = 4.276 Å), and is 6.4 Å thick, with its lowest 50% of atoms held. In rev-vdW-DF2's tests of this slab with Cl, CO and an adatom, a finer k-mesh than the energies' moved an energy of adsorption by up to 0.01 eV (0.5%), a wider cell (where the site was the same) by 0.01 eV (0.6%), and more held layers by 0.07 eV (3.3%), where the percentages are of those energies' mean size.", "method": "Plane-wave PAW DFT. rev-vdW-DF2 made the structures and vibrations, from starts that learned potentials proposed, and r²SCAN+rVV10, optB88-vdW and RPBE are single points on those structures. optB88-vdW is close kin to rev-vdW-DF2, so their agreement shows little, and RPBE has no dispersion, so it binds large fragments too weakly. A star marks what is adsorbed. Each fragment is alone in its cell on a clean face, where a film that grows is crowded and rough. Energies are electronic, with no zero-point energy unless they say so. The slab is Ru64, with its lowest 32 atoms held, in a cell of 1.02 nm² by 20 Å, with a dipole correction. Its k-mesh is 2×2 shifted for structures and 3×3 shifted for energies, which are extrapolated from a Gaussian smearing of 0.2 eV. Each energy had a search for lower electronic states. rev-vdW-DF2's also tested for a magnet, and the other methods have spin only where it found one. Free molecules and solids were relaxed in rev-vdW-DF2 too, in cells and meshes of their own, and each method has one cutoff for them and the slab. Atoms count as bonded within 1.22 times the sum of their covalent radii plus 0.1 Å, and hollows of different stacking aren't told apart. Wavenumbers are with the slab held still, so by the reduced mass the stretch of a bond to one of its atoms is too low, by up to about half where that atom is much the lighter.", "search": "The learned potential PET-MAD relaxed 32 starts, which were made by docking it at random sites. Another learned potential relaxed 48 more starts. DFT relaxed 3 of the proposed structures.", "known_errors": ["Against 9 binding energies of H, O and small molecules on Ru, Rh and Ir, derived from measurements, the mean absolute error was 0.33 eV (29% of the mean size) in rev-vdW-DF2, 0.49 (43%) in r²SCAN+rVV10, 0.33 (29%) in optB88-vdW and 0.29 (25%) in RPBE. In rev-vdW-DF2, all of them were too strong. RPBE's error is mostly that of NH₃ and two alkanes, which it binds too weakly or not at all. In rev-vdW-DF2, 7 differences between them of over 0.2 eV (0.61 on average) were 25% off, and 100% had the right sign. So rev-vdW-DF2 missed our pass mark (0.2 eV and 25%, with differences under 50% off and 85% right in sign). Trends between faces are barely tested. No measured case had a halogen, a precursor or a large ligand, or was on Mo or a compound.", "A random 75 early fragments were searched again, about three times as hard and from another seed. In rev-vdW-DF2 that found a state over 0.1 eV lower (3% of a mean formation energy) in 6 of them, by at most 0.8 eV. The larger ones among them had had about 50 to 65 starts on PET-MAD, where later ones have 112."], "formation_energy_eV": {"reaction": "0.5 H2(g) → H*", "rev-vdW-DF2": -0.62, "r²SCAN+rVV10": -0.73, "optB88-vdW": -0.56, "RPBE": -0.47, "range": "0.26 eV, 44% of their mean size (0.17 eV without RPBE)", "signs": "agree"}, "in_rev-vdW-DF2": {"bonded": "H to 3 Ru", "bonds_to_the_slab_Å": {"H1–Ru(s)": [1.9, 1.91, 1.91]}, "bader_charge_e": -0.26, "work_function_eV": {"clean": 5.3, "with_it": 5.3}, "d_band_centre_of_the_bonded_atoms_when_clean_eV": -1.46, "largest_move_of_a_slab_atom_Å": 0.03, "wavenumbers_cm-1": "763 792 1087", "poses_and_their_eV_above_it_on_the_structures_mesh": [["H to 3 Ru", 0.0], ["H to 3 Ru", 0.05]], "structure_Å": "H1 0.00 0.00 1.08; Ru(s) 0.01 -1.59 0.02; Ru(s) -1.36 0.79 0.02; Ru(s) 1.38 0.79 0.02"}, "run_times": ["a search for a fragment's poses with the learned potential PET-MAD (65 atoms): 41 s on 16 vCPUs (AMD EPYC).", "relaxations with a learned potential, and not DFT (65 atoms): 3 s on one shared H100.", "rev-vdW-DF2 relaxation of a slab, 4 runs (64 to 65 atoms): 23 to 60 s each on 16 vCPUs (AMD EPYC).", "rev-vdW-DF2 single point on a slab, with a search for lower electronic states, 3 runs (64 to 65 atoms): 18 to 273 s each on 16 vCPUs (AMD EPYC).", "r²SCAN+rVV10 single point on a slab, with a search for lower electronic states, 2 runs (64 to 65 atoms): 89 to 117 s each on 16 vCPUs (AMD EPYC).", "optB88-vdW single point on a slab, with a search for lower electronic states, 2 runs (64 to 65 atoms): 27 to 35 s each on 16 vCPUs (AMD EPYC).", "RPBE single point on a slab, with a search for lower electronic states, 2 runs (64 to 65 atoms): 27 to 28 s each on 16 vCPUs (AMD EPYC).", "rev-vdW-DF2 force constants of an adsorbate by finite differences in the DFT code (65 atoms): 52 s on 16 vCPUs (AMD EPYC)."]}